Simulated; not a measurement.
{"formula": "Rb6OCl3", "space_group": "R-3c", "property": "orbital make-up of the electronic states", "method": {"name": "r²SCAN+rVV10, with Löwdin's projections of the states", "program": "our DFT code", "known_error": "In our tests on 61 crystals, our DFT code and VASP agreed within 0.05 eV on a centre and 1 point on a share nine times in ten, but another choice of orbitals often changes a share by 10 to 60% of itself, and typically moves a centre by 0.1 eV, or by 0.3 for an early metal's d and 0.7 for a metal's p."}, "notes": ["Our DFT code projects the states on free atoms' orbitals, made orthogonal by Löwdin's method, and our own script averages over energy, so counts and shares are approximate.", "A shell's centre is the mean energy of the middle 80% of its filled states, over all its element's atoms, and its marks are the means around their 10% and 90% points. Its count includes its share of the bonds, so a formally empty shell has one too.", "What a shell has below the lowest energy that is counted, as in the 2s bands of N, O and F, is left out, so its count can be short.", "Energies are from the valence-band top, and states are counted down to −12 eV, or −17 for Rb 4p. A shell may have gaps between its marks, so its centre is a mean and needn't be a level. Weight in a distant band can pull a mark far out, and the centre too.", "The shares of the highest filled and the lowest empty state are means over any states that are degenerate with them. Those within 0.3 eV can differ, since a flatter band nearby can outweigh that state.", "These states are calculated without spin–orbit coupling, which would split Rb 4p.", "The remaining notes are on the crystal's structure and ground state.", "r²SCAN+rVV10 can choose the wrong magnetic order, or give one to a crystal that really has none."], "caution": "Some of these results are doubtful; see the notes after them.", "structure": {"cell": {"a": 12.539, "c": 15.554}, "sites": [["Rb", "36f", 0.0301, 0.1877, 0.3996], ["O", "6b", 0, 0, 0], ["Cl", "18e", 0.3795, 0, 0.25]], "relaxed_in": "r²SCAN+rVV10", "starting_structure": "a calculated one from the Alexandria database"}, "values": {"filled_shells": {"Rb 4p": {"electrons_per_atom": 5.9, "centre_eV": -12.76, "lower_mark_eV": -13.1, "upper_mark_eV": -12.5}, "O 2p": {"electrons_per_atom": 5.4, "centre_eV": -1.6, "lower_mark_eV": -1.6, "upper_mark_eV": -1.6}, "Cl 3p": {"electrons_per_atom": 5.7, "centre_eV": -5.16, "lower_mark_eV": -5.3, "upper_mark_eV": -5.0}}, "shares_within_0.3_eV_of_the_valence_band_top_percent": {"Cl 3p": 4, "O 2p": 2, "the rest": 94}, "shares_within_0.3_eV_of_the_conduction_band_bottom_percent": {"Cl 3p": 4, "O 2p": 1, "the rest": 95}, "shares_of_the_highest_filled_state_percent": {"Cl 3p": 5, "O 2p": 2, "the rest": 93}, "shares_of_the_lowest_empty_state_percent": {"Cl 3p": 4, "O 2p": 1, "the rest": 95}}, "ground_state": {"method": "r²SCAN+rVV10", "program": "our DFT code", "energy_above_hull_meV_per_atom": 18, "magnetic_order": "antiferromagnetic"}, "notes_on_the_results": {"notes": ["The highest energy at which Rb 4p holds most of the states is −12.36 eV, and the next band begins 6.95 eV above that.", "The rest of the states lies in shells that aren't named, such as most elements' outer s, or in no orbital, as between the atoms. At the valence-band top and conduction-band bottom it is so large that the named shells are a poor description. Most metals' empty p shells aren't projected on, so their neighbours' counts and shares take in part of that weight.", "The remaining notes are on the crystal's structure and ground state.", "Each spin is spread over several atoms or lies between them. The spin density's absolute value adds up to 0.89 μB per formula unit, and the moments within atomic spheres, without their signs, to 0.06. The state that counts as parallel spins has a net moment of 0.99 μB per formula unit.", "In rougher runs, whose k-points may differ, another magnetic order lies only 1.3 meV per Rb above the one that is given, and has a gap in r²SCAN+rVV10 that is about 0.4 eV narrower."]}, "run_times": {"this_property": ["Our DFT code, r²SCAN+rVV10 single point with density of states (20 atoms, 4×4×4 k-mesh, 7×7×7 k-mesh for the density of states, spin-polarised): 5.2 min on 16 vCPUs (Intel Xeon)."]}}